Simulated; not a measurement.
{"formula": "Na2BaGeTe4", "space_group": "I-42m", "property": "Bader charges", "method": {"name": "r²SCAN+rVV10, with Bader's analysis of the density", "program": "our DFT code", "known_error": "In our tests on over 100 crystals, our DFT code's and VASP's mean charges of an element differed by 0.01 e in the median, and by about 0.3 e at most, in perchlorates, where our DFT code's match a calculation with all the electrons."}, "notes": ["A Bader charge is not an oxidation state: in a salt it's usually smaller, and in an alloy it also counts how the atoms share the space.", "Our own script averages the atoms' charges, and gives any maximum of the density on a bond between two like atoms of a non-metal or metalloid to those atoms.", "The values leave out spin–orbit coupling."], "caution": "The crystal's structure or ground state is in some doubt; see the notes after the results.", "values": {"mean_charges_e": {"Na": 0.85, "Ba": 1.38, "Ge": 0.44, "Te": -0.88}, "mean_basin_volumes_Å3": {"Na": 10.8, "Ba": 28.5, "Ge": 19.4, "Te": 47.0}}, "structure": {"cell": {"a": 7.841, "c": 8.383}, "sites": [["Na", "4c", 0, 0.5, 0], ["Ba", "2a", 0, 0, 0], ["Ge", "2b", 0, 0, 0.5], ["Te", "8i", 0.1958, 0.1958, 0.3272]], "relaxed_in": "r²SCAN+rVV10", "starting_structure": "a calculated one, made by putting other elements into a structure from the Materials Project or the Crystallography Open Database and relaxing it with the learned potential PET-OMat"}, "ground_state": {"method": "r²SCAN+rVV10", "program": "our DFT code", "energy_above_hull_meV_per_atom": 10, "magnetic_order": "none"}, "notes_on_the_results": {"notes": ["The remaining notes are on the crystal's structure and ground state.", "In r²SCAN+rVV10, a gap as narrow as this crystal's is often half the real one, or less."]}, "run_times": {"this_property": ["Our DFT code, r²SCAN+rVV10 single point with Bader charges (8 atoms, 192 k-points): 17 s on 4 vCPUs (AMD EPYC)."]}}